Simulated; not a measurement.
{"formula": "LaInGeSe4", "space_group": "P2_1", "property": "band gap", "method": {"name": "HSE06, without phonons or spin–orbit coupling, but for the values that name the coupling", "program": "dft", "known_error": "In our tests on 150 semiconductors to which it gave 1 to 4 eV, HSE06 missed the measured gap by 0.3 eV on average, and was up to about 1 eV too narrow in ionic ones."}, "notes": ["HSE06's band edges were sought on its k-mesh, at points where the ground state's bands lie at or near their edges, and where its own levels pointed to a narrower gap. So a place that symmetry doesn't fix is usually taken from those bands, and is only rough.", "Coordinates of k are in the reciprocal axes of the conventional cell."], "structure": {"cell": {"a": 6.873, "b": 7.046, "c": 8.628, "beta": 107.65}, "sites": [["La", "2a", 0.2317, 0, 0.0564], ["In", "2a", 0.2707, 0.9546, 0.5669], ["Ge", "2a", 0.2169, 0.5259, 0.8073], ["Se", "2a", 0.0089, 0.2539, 0.7678], ["Se", "2a", 0.0261, 0.2739, 0.2442], ["Se", "2a", 0.4151, 0.5683, 0.0836], ["Se", "2a", 0.4182, 0.5396, 0.6311]], "relaxed_in": "r²SCAN+rVV10", "starting_structure": "a calculated one from the Open Quantum Materials Database"}, "values": {"band_gap_eV": 1.54, "gap_type": "indirect", "valence_top_at": "near k = (0, 0.25, 0.5)", "conduction_bottom_at": "zone-boundary point k = (0.5, 0, −0.5)", "least_direct_gap_eV": 1.73, "least_direct_gap_at": "near k = (0.07, 0, −0.42)", "band_gap_with_spin_orbit_eV": 1.51}, "ground_state": {"method": "r²SCAN+rVV10", "program": "dft", "energy_above_hull_meV_per_atom": 120, "band_gap_eV": 1.17, "magnetic_order": "none"}, "notes_on_the_results": {"notes": ["The gap with spin–orbit coupling is HSE06's, less the 0.03 eV that the coupling takes from the gap in r²SCAN on this structure."]}, "run_times": {"this_property": ["HSE06 single point with band energies (14 atoms, 40 k-points, bands at 4 k-points): 45 s on 32 vCPUs (Intel Xeon).", "r²SCAN single point, 2 runs (14 atoms): 14 s (24 k-points) and 35 s (96 k-points) on 4 vCPUs (AMD EPYC).", "r²SCAN single point with band energies (14 atoms, 24 k-points, bands at 76 k-points): 19 s on 16 vCPUs (AMD EPYC).", "r²SCAN single point with band energies, 2 runs (14 atoms, 24 k-points): 26 s (bands at 19 k-points) and 34 s (bands at 30 k-points) on 4 vCPUs (AMD EPYC).", "r²SCAN+SOC single point with band energies (14 atoms, 24 k-points, with a search for the band edges over many further k-points): 96 s on 16 vCPUs (AMD EPYC).", "Together these used 62 vCPU-minutes.", "Of these, the runs added for a study of the band edges with spin–orbit coupling (methods run: r²SCAN, r²SCAN+SOC) used 38 vCPU-minutes.", "A calculation may also rest on runs that weren't added for it."]}}